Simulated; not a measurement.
{"material": "amorphous CaO on Ge₇Sn", "family": "amorphous insulators on silicon, germanium and other cubic channels", "design": {"channel": "Ge7Sn", "host": "Ca", "guest": null, "share": 0.5, "nitrogen": 0}, "what": "one periodic stack of amorphous CaO and Ge₇Sn(001), with two interfaces", "formula": "Ca71Sn12Ge76O87", "method": "A stack is periodic, with two abrupt interfaces on Ge₇Sn(001), and has no native oxide, interlayer, hydrogen or fixed charge. The insulator has just enough extra anions to take the electrons of the faces' cut bonds. The channel is an unstrained, ordered cell of eight atoms, and not a random alloy. The insulator was melted and quenched between the faces by the learned potential PET-MAD, with every mass set to 25 u, under restraints that keep the channel whole, its back bonds free of anions, the anions apart and the film unpolarised. Then r²SCAN relaxed it for up to about eight steps at one k-point, with the channel's inner planes held, and lined up the two sides by the potentials at their atoms. The insulator's edges are medians over 6 cells of the glass alone, which PET-MAD quenched and r²SCAN relaxed. They are from PBE0 with 1/ε∞ of exact exchange, in one snapshot of PET-MAD's zero-point and 300 K vibrations. The channel's edges are HSE06's at r²SCAN's lattice, with the valence edge raised as spin–orbit coupling raises r²SCAN's. The code is our DFT code, but for the channel's lattice and spin–orbit shift and the glass's ε∞, which are VASP's.", "check_against_measurements": {"summary": "This method failed its check, against internal photoemission from one group on 12 channels and photoemission from seven groups on silicon. Between channels, a change in the insulator's conduction edge over the channel's valence edge was 0.68 eV off (root mean square), where 0.5 was allowed and predicting no change gives 0.70. A change of insulator was 0.69 eV off for electrons, against 0.64, and 0.87 for holes, against 0.92. Without silica, both were about twice as far off as predicting no change. Against internal photoemission, the conduction edges of insulators other than silica lay 0.5 eV too low on silicon, on average, and 0.5 eV too high on germanium. Barriers for holes were 0.7 eV too high on average, and Al₂O₃'s and HfO₂'s on silicon 0.9 to 2.3 eV too high. Nine of the alloy channels weren't compared, SiGe among them. The channel's gap, which the barrier for electrons subtracts, is unchecked, as are the density, the permittivity and the bonds.", "properties": {}}, "caveats": ["The potential feels no long-range field, and it sets where the ions near the interface end up, and so the interface's dipole. Melting eight pairs again in r²SCAN moved their mean barriers by up to 0.7 eV, and the standard errors leave that out.", "A stack has a gap if r²SCAN gives it over 0.3 eV at its one k-point. The others are averaged in, and the mean is unsound if they are the majority.", "By our own rule, a cell is partly crystallised if its cations' strongest Bragg peak is over half a perfect crystal's. Glassy ones have 0.15 to 0.4 of it, and some lie between.", "The hybrid's gaps of these glasses can miss those of real films by about 2 eV either way. Silica's is 9.9 eV against a measured 8.9 (Afanas'ev and Stesmans, 2000)."], "caution": "Some of these results are doubtful; see the notes after them.", "this_stack": {"electron_barrier_ev": 2.835, "hole_barrier_ev": 1.913, "r2scan_gap_at_one_k_point_ev": 0.582}, "mean_of_all_stacks": {"electron_barrier_ev": 2.473, "hole_barrier_ev": 2.276, "percent_with_a_gap": 80.0}, "partly_crystallised": false, "strongest_bragg_peak_of_the_cations": 0.214, "mean_atom_of_the_channel_faces": {"bonds_to_insulator_anions": 2.062, "bonds_to_insulator_cations": 0.0, "bonds_along_the_face": 0.0, "share_with_under_four_bonds": 0.0}, "largest_force_left_ev_angstrom": 0.578, "quench_ps": 13.8, "structure_from_learned_potential": {"lattice_angstrom": [[11.592, 0.0, 0.0], [0.0, 11.592, 0.0], [0.0, 0.0, 37.65]], "sites_fractional": [["Ge", 0.0297, 0.0316, 0.384], ["Ge", 0.239, 0.2383, 0.3896], ["Ge", 0.9862, 0.4895, 0.3913], ["Ge", 0.2647, 0.7904, 0.3886], ["Ge", 0.4964, 0.9711, 0.3886], ["Ge", 0.7826, 0.2825, 0.3898], ["Ge", 0.534, 0.5141, 0.3916], ["Ge", 0.731, 0.7425, 0.3872], ["Ge", 0.1254, 0.3773, 0.3516], ["Sn", 0.3832, 0.1243, 0.3494], ["Ge", 0.1366, 0.8911, 0.3458], ["Sn", 0.3711, 0.6213, 0.3537], ["Ge", 0.6395, 0.3845, 0.3497], ["Sn", 0.8737, 0.1331, 0.3462], ["Ge", 0.6226, 0.8704, 0.3466], ["Sn", 0.8797, 0.6289, 0.3479], ["Ge", 0.0081, 0.2599, 0.3083], ["Ge", 0.2551, 0.005, 0.3063], ["Ge", 0.0107, 0.7611, 0.3091], ["Ge", 0.246, 0.4958, 0.3106], ["Ge", 0.5116, 0.2596, 0.3104], ["Ge", 0.7449, 0.9947, 0.3085], ["Ge", 0.498, 0.7472, 0.3094], ["Ge", 0.7509, 0.5015, 0.3075], ["Ge", 0.125, 0.125, 0.2707], ["Ge", 0.375, 0.375, 0.2707], ["Ge", 0.125, 0.625, 0.2707], ["Ge", 0.375, 0.875, 0.2707], ["Ge", 0.625, 0.125, 0.2707], ["Ge", 0.875, 0.375, 0.2707], ["Ge", 0.625, 0.625, 0.2707], ["Ge", 0.875, 0.875, 0.2707], ["Ge", 0.0041, 0.9959, 0.2335], ["Ge", 0.2459, 0.2541, 0.2335], ["Ge", 0.0041, 0.4959, 0.2335], ["Ge", 0.2459, 0.7541, 0.2335], ["Ge", 0.5041, 0.9959, 0.2335], ["Ge", 0.7459, 0.2541, 0.2335], ["Ge", 0.5041, 0.4959, 0.2335], ["Ge", 0.7459, 0.7541, 0.2335], ["Ge", 0.125, 0.375, 0.1937], ["Sn", 0.375, 0.125, 0.1937], ["Ge", 0.125, 0.875, 0.1937], ["Sn", 0.375, 0.625, 0.1937], ["Ge", 0.625, 0.375, 0.1937], ["Sn", 0.875, 0.125, 0.1937], ["Ge", 0.625, 0.875, 0.1937], ["Sn", 0.875, 0.625, 0.1937], ["Ge", 0.0041, 0.2541, 0.1539], ["Ge", 0.2459, 0.9959, 0.1539], ["Ge", 0.0041, 0.7541, 0.1539], ["Ge", 0.2459, 0.4959, 0.1539], ["Ge", 0.5041, 0.2541, 0.1539], ["Ge", 0.7459, 0.9959, 0.1539], ["Ge", 0.5041, 0.7541, 0.1539], ["Ge", 0.7459, 0.4959, 0.1539], ["Ge", 0.125, 0.125, 0.1167], ["Ge", 0.375, 0.375, 0.1167], ["Ge", 0.125, 0.625, 0.1167], ["Ge", 0.375, 0.875, 0.1167], ["Ge", 0.625, 0.125, 0.1167], ["Ge", 0.875, 0.375, 0.1167], ["Ge", 0.625, 0.625, 0.1167], ["Ge", 0.875, 0.875, 0.1167], ["Ge", 0.0048, 0.0011, 0.0769], ["Ge", 0.2436, 0.2552, 0.0799], ["Ge", 0.0119, 0.492, 0.0789], ["Ge", 0.2405, 0.7558, 0.0786], ["Ge", 0.5085, 0.9988, 0.0801], ["Ge", 0.7483, 0.2528, 0.0769], ["Ge", 0.5088, 0.4931, 0.076], ["Ge", 0.7546, 0.7469, 0.0786], ["Ge", 0.1521, 0.3943, 0.0393], ["Sn", 0.3855, 0.1361, 0.0404], ["Ge", 0.1374, 0.8873, 0.0367], ["Sn", 0.3624, 0.6194, 0.0387], ["Ge", 0.6496, 0.3833, 0.0328], ["Sn", 0.8779, 0.1308, 0.0341], ["Ge", 0.6378, 0.8806, 0.0435], ["Sn", 0.9008, 0.6315, 0.0362], ["Ge", 0.017, 0.2748, 0.0008], ["Ge", 0.3008, 0.9745, 0.9981], ["Ge", 0.0078, 0.7898, 0.9937], ["Ge", 0.3153, 0.5185, 0.9775], ["Ge", 0.5048, 0.2713, 0.9953], ["Ge", 0.7592, 0.9759, 0.9961], ["Ge", 0.4985, 0.7728, 0.0084], ["Ge", 0.8176, 0.4786, 0.9909], ["Ca", 0.4346, 0.9324, 0.8273], ["O", 0.834, 0.4354, 0.6005], ["O", 0.0367, 0.3222, 0.6401], ["O", 0.1869, 0.7946, 0.4281], ["O", 0.9005, 0.3684, 0.4086], ["O", 0.8235, 0.6002, 0.5034], ["O", 0.2884, 0.6387, 0.8672], ["O", 0.9029, 0.3495, 0.499], ["O", 0.0829, 0.2053, 0.9635], ["Ca", 0.1721, 0.1394, 0.7618], ["Ca", 0.4729, 0.5778, 0.5397], ["Ca", 0.4866, 0.1879, 0.8128], ["Ca", 0.5575, 0.7663, 0.6495], ["O", 0.7399, 0.9961, 0.7218], ["Ca", 0.9993, 0.5175, 0.4885], ["O", 0.3232, 0.6401, 0.5006], ["Ca", 0.2128, 0.5108, 0.5438], ["Ca", 0.8634, 0.9322, 0.6143], ["O", 0.5399, 0.203, 0.4895], ["O", 0.2, 0.8594, 0.5687], ["O", 0.0125, 0.5734, 0.429], ["O", 0.4125, 0.3906, 0.9764], ["O", 0.1552, 0.4035, 0.4882], ["O", 0.2182, 0.0951, 0.6444], ["O", 0.1617, 0.3416, 0.5735], ["O", 0.9514, 0.0751, 0.5752], ["O", 0.5417, 0.4287, 0.5855], ["Ca", 0.9139, 0.0085, 0.7504], ["Ca", 0.4212, 0.7721, 0.4689], ["O", 0.4182, 0.8812, 0.9823], ["Ca", 0.7078, 0.8017, 0.8484], ["O", 0.5265, 0.7457, 0.8327], ["O", 0.7816, 0.628, 0.8313], ["Ca", 0.3964, 0.99, 0.7523], ["Ca", 0.0856, 0.7225, 0.5941], ["O", 0.3807, 0.1609, 0.5623], ["Ca", 0.2774, 0.2361, 0.9557], ["O", 0.3107, 0.2855, 0.4276], ["O", 0.4878, 0.6119, 0.6777], ["O", 0.186, 0.472, 0.9587], ["Ca", 0.5131, 0.2337, 0.4351], ["O", 0.1334, 0.1299, 0.4068], ["O", 0.9714, 0.8287, 0.7239], ["Ca", 0.7649, 0.001, 0.4419], ["Ca", 0.1135, 0.287, 0.6922], ["Ca", 0.0929, 0.6076, 0.8366], ["O", 0.5003, 0.1348, 0.6923], ["O", 0.5854, 0.6952, 0.9792], ["O", 0.0659, 0.6385, 0.5362], ["O", 0.6837, 0.1126, 0.6158], ["Ca", 0.6223, 0.1474, 0.7394], ["O", 0.9659, 0.9713, 0.4218], ["Ca", 0.682, 0.3173, 0.6066], ["Ca", 0.4715, 0.3013, 0.8936], ["Ca", 0.042, 0.2727, 0.4633], ["Ca", 0.566, 0.5202, 0.9543], ["Ca", 0.398, 0.7152, 0.7245], ["O", 0.7073, 0.6928, 0.7507], ["O", 0.5718, 0.4728, 0.8974], ["O", 0.7214, 0.2176, 0.4272], ["Ca", 0.0692, 0.3709, 0.9241], ["Ca", 0.2612, 0.4387, 0.8599], ["O", 0.2535, 0.3225, 0.7372], ["Ca", 0.087, 0.0012, 0.684], ["O", 0.2764, 0.0342, 0.955], ["O", 0.5255, 0.6939, 0.5896], ["O", 0.3444, 0.8364, 0.7819], ["Ca", 0.7991, 0.7804, 0.7003], ["O", 0.7783, 0.7931, 0.4295], ["Ca", 0.4539, 0.0441, 0.5123], ["Ca", 0.6181, 0.6072, 0.7981], ["O", 0.5043, 0.8771, 0.71], ["Ca", 0.1854, 0.64, 0.9194], ["Ca", 0.6411, 0.0082, 0.6703], ["O", 0.3773, 0.5981, 0.9419], ["O", 0.3279, 0.9199, 0.4889], ["O", 0.0593, 0.4874, 0.6984], ["Ca", 0.8024, 0.4461, 0.5415], ["Ca", 0.3471, 0.6693, 0.8084], ["Ca", 0.1774, 0.5096, 0.7428], ["Ca", 0.3806, 0.4014, 0.7813], ["O", 0.7098, 0.2741, 0.5483], ["O", 0.2092, 0.6899, 0.7243], ["O", 0.1249, 0.1327, 0.4931], ["Ca", 0.9159, 0.7483, 0.5253], ["O", 0.0767, 0.5113, 0.8871], ["Ca", 0.0911, 0.9946, 0.9359], ["Ca", 0.7356, 0.7608, 0.9505], ["Ca", 0.6256, 0.5592, 0.7135], ["O", 0.6758, 0.9618, 0.9573], ["O", 0.3221, 0.3784, 0.6518], ["Ca", 0.3554, 0.7867, 0.5941], ["Ca", 0.0041, 0.9308, 0.8332], ["O", 0.5715, 0.7074, 0.5025], ["Ca", 0.9117, 0.4577, 0.6613], ["Ca", 0.2795, 0.2459, 0.6116], ["Ca", 0.1517, 0.8456, 0.7609], ["O", 0.1056, 0.0111, 0.8804], ["Ca", 0.7423, 0.2391, 0.489], ["O", 0.0203, 0.1418, 0.7185], ["O", 0.5247, 0.2971, 0.7572], ["Ca", 0.1561, 0.4767, 0.6329], ["O", 0.0316, 0.8593, 0.4895], ["Ca", 0.6919, 0.6354, 0.4649], ["O", 0.3953, 0.8637, 0.4053], ["O", 0.734, 0.844, 0.649], ["Ca", 0.7472, 0.0869, 0.5564], ["Ca", 0.748, 0.5493, 0.8864], ["O", 0.5848, 0.9757, 0.5498], ["Ca", 0.363, 0.0036, 0.6753], ["O", 0.0392, 0.8827, 0.6355], ["O", 0.7691, 0.5418, 0.9508], ["O", 0.5654, 0.0219, 0.4264], ["O", 0.0618, 0.0131, 0.7872], ["O", 0.8808, 0.8788, 0.9804], ["O", 0.2169, 0.5068, 0.8034], ["O", 0.5126, 0.4523, 0.4334], ["Ca", 0.5067, 0.0537, 0.5967], ["O", 0.2354, 0.993, 0.7217], ["Ca", 0.2389, 0.2591, 0.5242], ["Ca", 0.64, 0.7953, 0.553], ["O", 0.6311, 0.6328, 0.4044], ["Ca", 0.9922, 0.78, 0.4365], ["O", 0.5569, 0.0294, 0.7859], ["O", 0.4467, 0.9121, 0.6303], ["Ca", 0.8118, 0.6433, 0.6183], ["Ca", 0.4937, 0.0186, 0.9342], ["O", 0.3776, 0.4132, 0.521], ["Ca", 0.9809, 0.2825, 0.5879], ["Ca", 0.5095, 0.2979, 0.5419], ["O", 0.812, 0.8891, 0.804], ["O", 0.0527, 0.7607, 0.8081], ["O", 0.3215, 0.0984, 0.8046], ["O", 0.0799, 0.7862, 0.9524], ["O", 0.0013, 0.611, 0.6338], ["O", 0.4177, 0.3477, 0.8387], ["O", 0.499, 0.2033, 0.9526], ["Ca", 0.8797, 0.7244, 0.784], ["Ca", 0.1967, 0.784, 0.5144], ["O", 0.6686, 0.7175, 0.8996], ["O", 0.2564, 0.2854, 0.9002], ["O", 0.2651, 0.608, 0.5983], ["Ca", 0.6483, 0.8821, 0.7607], ["Ca", 0.3253, 0.4629, 0.4671], ["Ca", 0.4334, 0.5227, 0.6257], ["Ca", 0.9845, 0.0314, 0.5164], ["Ca", 0.477, 0.649, 0.8874], ["Ca", 0.1304, 0.0053, 0.5986], ["O", 0.4598, 0.5745, 0.7652], ["O", 0.4526, 0.0758, 0.8761], ["O", 0.7693, 0.5943, 0.6757], ["O", 0.9241, 0.375, 0.9745], ["Ca", 0.0619, 0.6933, 0.6871], ["O", 0.829, 0.788, 0.5752], ["Ca", 0.408, 0.3026, 0.7025], ["Ca", 0.181, 0.9875, 0.4577], ["Ca", 0.2561, 0.1209, 0.8629], ["O", 0.8075, 0.0599, 0.4959]]}, "structure_after_r2scan": {"lattice_angstrom": [[11.592, 0.0, 0.0], [0.0, 11.592, 0.0], [0.0, 0.0, 37.65]], "sites_fractional": [["Ge", 0.0204, 0.0241, 0.3837], ["Ge", 0.2278, 0.2295, 0.3894], ["Ge", 0.9756, 0.4801, 0.3906], ["Ge", 0.2547, 0.7866, 0.3877], ["Ge", 0.4849, 0.9644, 0.3879], ["Ge", 0.7691, 0.2764, 0.3896], ["Ge", 0.5209, 0.5092, 0.3912], ["Ge", 0.7201, 0.7349, 0.3871], ["Ge", 0.1192, 0.3722, 0.352], ["Sn", 0.3762, 0.1213, 0.3493], ["Ge", 0.1312, 0.8891, 0.3451], ["Sn", 0.363, 0.619, 0.3532], ["Ge", 0.6313, 0.3835, 0.3496], ["Sn", 0.8671, 0.1304, 0.3465], ["Ge", 0.6159, 0.8664, 0.3467], ["Sn", 0.8733, 0.6254, 0.3483], ["Ge", 0.0039, 0.2564, 0.3083], ["Ge", 0.2516, 0.002, 0.3057], ["Ge", 0.0068, 0.7568, 0.3088], ["Ge", 0.2409, 0.4907, 0.31], ["Ge", 0.5079, 0.2557, 0.31], ["Ge", 0.7411, 0.9909, 0.3084], ["Ge", 0.4946, 0.7439, 0.3089], ["Ge", 0.7467, 0.4985, 0.3071], ["Ge", 0.125, 0.125, 0.2707], ["Ge", 0.375, 0.375, 0.2707], ["Ge", 0.125, 0.625, 0.2707], ["Ge", 0.375, 0.875, 0.2707], ["Ge", 0.625, 0.125, 0.2707], ["Ge", 0.875, 0.375, 0.2707], ["Ge", 0.625, 0.625, 0.2707], ["Ge", 0.875, 0.875, 0.2707], ["Ge", 0.0041, 0.9959, 0.2335], ["Ge", 0.2459, 0.2541, 0.2335], ["Ge", 0.0041, 0.4959, 0.2335], ["Ge", 0.2459, 0.7541, 0.2335], ["Ge", 0.5041, 0.9959, 0.2335], ["Ge", 0.7459, 0.2541, 0.2335], ["Ge", 0.5041, 0.4959, 0.2335], ["Ge", 0.7459, 0.7541, 0.2335], ["Ge", 0.125, 0.375, 0.1937], ["Sn", 0.375, 0.125, 0.1937], ["Ge", 0.125, 0.875, 0.1937], ["Sn", 0.375, 0.625, 0.1937], ["Ge", 0.625, 0.375, 0.1937], ["Sn", 0.875, 0.125, 0.1937], ["Ge", 0.625, 0.875, 0.1937], ["Sn", 0.875, 0.625, 0.1937], ["Ge", 0.0041, 0.2541, 0.1539], ["Ge", 0.2459, 0.9959, 0.1539], ["Ge", 0.0041, 0.7541, 0.1539], ["Ge", 0.2459, 0.4959, 0.1539], ["Ge", 0.5041, 0.2541, 0.1539], ["Ge", 0.7459, 0.9959, 0.1539], ["Ge", 0.5041, 0.7541, 0.1539], ["Ge", 0.7459, 0.4959, 0.1539], ["Ge", 0.125, 0.125, 0.1167], ["Ge", 0.375, 0.375, 0.1167], ["Ge", 0.125, 0.625, 0.1167], ["Ge", 0.375, 0.875, 0.1167], ["Ge", 0.625, 0.125, 0.1167], ["Ge", 0.875, 0.375, 0.1167], ["Ge", 0.625, 0.625, 0.1167], ["Ge", 0.875, 0.875, 0.1167], ["Ge", 0.0035, 0.0011, 0.0777], ["Ge", 0.2403, 0.2564, 0.0802], ["Ge", 0.0111, 0.4924, 0.0792], ["Ge", 0.2405, 0.7544, 0.0793], ["Ge", 0.5082, 0.9988, 0.0807], ["Ge", 0.746, 0.252, 0.0776], ["Ge", 0.5073, 0.4947, 0.0766], ["Ge", 0.7527, 0.7476, 0.0793], ["Ge", 0.15, 0.396, 0.0395], ["Sn", 0.3812, 0.1342, 0.0416], ["Ge", 0.1351, 0.8853, 0.0383], ["Sn", 0.3615, 0.6198, 0.0392], ["Ge", 0.6439, 0.3826, 0.0343], ["Sn", 0.8747, 0.1286, 0.0351], ["Ge", 0.6342, 0.8782, 0.0443], ["Sn", 0.8956, 0.6302, 0.0369], ["Ge", 0.0107, 0.2761, 0.0038], ["Ge", 0.2961, 0.9752, 0.9994], ["Ge", 0.0037, 0.7876, 0.9961], ["Ge", 0.3043, 0.5196, 0.9796], ["Ge", 0.4947, 0.274, 0.998], ["Ge", 0.7568, 0.9727, 0.998], ["Ge", 0.4954, 0.773, 0.009], ["Ge", 0.8079, 0.4776, 0.9932], ["Ca", 0.407, 0.9067, 0.8237], ["O", 0.7985, 0.4142, 0.6021], ["O", 0.9925, 0.2948, 0.643], ["O", 0.1741, 0.7819, 0.4266], ["O", 0.8911, 0.3581, 0.4076], ["O", 0.7901, 0.5749, 0.5019], ["O", 0.2893, 0.6236, 0.8691], ["O", 0.876, 0.3288, 0.499], ["O", 0.075, 0.2064, 0.9666], ["Ca", 0.1548, 0.1131, 0.7625], ["Ca", 0.433, 0.5553, 0.541], ["Ca", 0.4634, 0.1587, 0.8216], ["Ca", 0.519, 0.7372, 0.6536], ["O", 0.7119, 0.995, 0.7248], ["Ca", 0.9689, 0.4972, 0.4869], ["O", 0.286, 0.6176, 0.5027], ["Ca", 0.1735, 0.4858, 0.5454], ["Ca", 0.8219, 0.9037, 0.6162], ["O", 0.5145, 0.1853, 0.4895], ["O", 0.1582, 0.8323, 0.5712], ["O", 0.0004, 0.5619, 0.4287], ["O", 0.4013, 0.3907, 0.9794], ["O", 0.1246, 0.3807, 0.4879], ["O", 0.1822, 0.0777, 0.6438], ["O", 0.1255, 0.3143, 0.5748], ["O", 0.9137, 0.0488, 0.5757], ["O", 0.493, 0.3842, 0.5925], ["Ca", 0.8894, 0.9905, 0.7518], ["Ca", 0.3839, 0.7467, 0.4705], ["O", 0.4143, 0.8843, 0.9842], ["Ca", 0.7018, 0.7909, 0.8486], ["O", 0.5202, 0.7424, 0.8345], ["O", 0.7812, 0.611, 0.8333], ["Ca", 0.3843, 0.9664, 0.7462], ["Ca", 0.0378, 0.6989, 0.5962], ["O", 0.3528, 0.133, 0.5609], ["Ca", 0.2684, 0.2336, 0.9583], ["O", 0.2995, 0.2783, 0.427], ["O", 0.4513, 0.5769, 0.682], ["O", 0.1748, 0.4756, 0.9608], ["Ca", 0.4974, 0.2225, 0.4351], ["O", 0.123, 0.1217, 0.4067], ["O", 0.939, 0.7952, 0.7275], ["Ca", 0.7492, 0.9871, 0.4411], ["Ca", 0.0951, 0.2594, 0.6907], ["Ca", 0.0319, 0.5719, 0.8348], ["O", 0.4595, 0.103, 0.6994], ["O", 0.5801, 0.698, 0.9787], ["O", 0.0266, 0.6128, 0.5369], ["O", 0.6478, 0.0831, 0.617], ["Ca", 0.5961, 0.142, 0.7418], ["O", 0.9579, 0.9603, 0.4212], ["Ca", 0.6497, 0.2904, 0.6081], ["Ca", 0.458, 0.299, 0.8951], ["Ca", 0.0111, 0.2502, 0.4634], ["Ca", 0.5546, 0.5208, 0.9555], ["Ca", 0.3727, 0.6899, 0.728], ["O", 0.6852, 0.6731, 0.7539], ["O", 0.5617, 0.4702, 0.8991], ["O", 0.7061, 0.2139, 0.4271], ["Ca", 0.0603, 0.3685, 0.9269], ["Ca", 0.2453, 0.4321, 0.8607], ["O", 0.2356, 0.2955, 0.74], ["Ca", 0.0549, 0.9782, 0.6845], ["O", 0.2648, 0.032, 0.9568], ["O", 0.4847, 0.6627, 0.5915], ["O", 0.3255, 0.8153, 0.78], ["Ca", 0.7677, 0.7337, 0.701], ["O", 0.7651, 0.784, 0.4294], ["Ca", 0.4299, 0.0213, 0.5116], ["Ca", 0.5977, 0.5968, 0.8009], ["O", 0.4898, 0.8445, 0.7098], ["Ca", 0.1765, 0.6361, 0.9179], ["Ca", 0.6074, 0.9785, 0.6747], ["O", 0.3682, 0.5991, 0.9447], ["O", 0.2974, 0.8965, 0.4913], ["O", 0.0326, 0.4596, 0.7002], ["Ca", 0.7811, 0.4252, 0.5424], ["Ca", 0.3017, 0.6491, 0.8087], ["Ca", 0.1498, 0.4754, 0.7451], ["Ca", 0.3677, 0.381, 0.7819], ["O", 0.6809, 0.2552, 0.5493], ["O", 0.183, 0.6583, 0.7294], ["O", 0.0949, 0.1105, 0.4932], ["Ca", 0.8785, 0.7244, 0.5247], ["O", 0.0624, 0.5061, 0.8887], ["Ca", 0.0785, 0.987, 0.9389], ["Ca", 0.7334, 0.7591, 0.9514], ["Ca", 0.5865, 0.517, 0.7192], ["O", 0.6758, 0.9632, 0.9588], ["O", 0.275, 0.3502, 0.6543], ["Ca", 0.3139, 0.7575, 0.5963], ["Ca", 0.9982, 0.912, 0.8351], ["O", 0.5354, 0.6799, 0.5039], ["Ca", 0.8766, 0.4296, 0.6661], ["Ca", 0.2563, 0.225, 0.6101], ["Ca", 0.1304, 0.8234, 0.761], ["O", 0.0916, 0.9988, 0.8836], ["Ca", 0.7156, 0.2218, 0.4899], ["O", 0.0043, 0.1185, 0.7207], ["O", 0.5162, 0.3134, 0.749], ["Ca", 0.1127, 0.4491, 0.6336], ["O", 0.0022, 0.8371, 0.4895], ["Ca", 0.6544, 0.6098, 0.4651], ["O", 0.3837, 0.8582, 0.4052], ["O", 0.6975, 0.8119, 0.6518], ["Ca", 0.7163, 0.0646, 0.5566], ["Ca", 0.7399, 0.5407, 0.8886], ["O", 0.5589, 0.9477, 0.5494], ["Ca", 0.3236, 0.9868, 0.6725], ["O", 0.9998, 0.8624, 0.637], ["O", 0.7576, 0.5361, 0.9531], ["O", 0.5535, 0.0175, 0.4254], ["O", 0.0423, 0.9878, 0.7871], ["O", 0.8789, 0.8781, 0.9824], ["O", 0.1816, 0.4842, 0.8062], ["O", 0.4999, 0.4521, 0.4338], ["Ca", 0.4755, 0.021, 0.5961], ["O", 0.2107, 0.9618, 0.7208], ["Ca", 0.2063, 0.2349, 0.5248], ["Ca", 0.6042, 0.765, 0.5553], ["O", 0.6183, 0.6274, 0.4031], ["Ca", 0.9752, 0.7652, 0.4355], ["O", 0.5288, 0.0162, 0.7859], ["O", 0.4091, 0.8836, 0.6311], ["Ca", 0.7725, 0.6092, 0.6211], ["Ca", 0.4937, 0.0218, 0.9359], ["O", 0.3435, 0.3896, 0.5228], ["Ca", 0.9448, 0.254, 0.5905], ["Ca", 0.4781, 0.2747, 0.5429], ["O", 0.7972, 0.878, 0.8038], ["O", 0.042, 0.7384, 0.8112], ["O", 0.2973, 0.0768, 0.8115], ["O", 0.0725, 0.7806, 0.9547], ["O", 0.962, 0.5884, 0.6384], ["O", 0.4021, 0.3323, 0.8396], ["O", 0.493, 0.2048, 0.956], ["Ca", 0.8654, 0.7151, 0.7823], ["Ca", 0.1605, 0.7614, 0.517], ["O", 0.6674, 0.7124, 0.901], ["O", 0.2395, 0.2833, 0.9035], ["O", 0.2222, 0.5807, 0.6004], ["Ca", 0.6314, 0.8685, 0.7622], ["Ca", 0.2943, 0.442, 0.4689], ["Ca", 0.3921, 0.495, 0.629], ["Ca", 0.9557, 0.0087, 0.5171], ["Ca", 0.4706, 0.647, 0.8875], ["Ca", 0.09, 0.9817, 0.5997], ["O", 0.4343, 0.56, 0.7713], ["O", 0.4457, 0.0913, 0.8811], ["O", 0.7284, 0.5537, 0.6793], ["O", 0.9146, 0.3742, 0.9781], ["Ca", 0.0377, 0.6621, 0.6908], ["O", 0.7963, 0.754, 0.5768], ["Ca", 0.3816, 0.2845, 0.702], ["Ca", 0.1557, 0.9683, 0.4586], ["Ca", 0.2404, 0.1125, 0.8679], ["O", 0.7823, 0.0429, 0.4954]]}, "definitions": "The barrier for holes is the channel's valence edge less the insulator's, and that for electrons is the insulator's conduction edge less the channel's. By our own rule, the glass's valence edge passes over one filled level for every 20 anions, which in oxides usually puts it 0.2 to 0.7 eV under the highest, and with nitrogen can put it further. Its conduction edge passes over up to as many empty levels that are spread over fewer than ten atoms.", "notes_on_the_results": {"caveats": ["The channel has next to no gap in this calculation, and any that the real one has would lower the barrier for electrons."]}, "run_times": ["r²SCAN and HSE06 on the channel's crystal in our DFT code (8 atoms): 55 s on 16 vCPUs (Intel Xeon).", "melt, quench and vibrations of the glass with PET-MAD, 6 runs (112 atoms): 1,870 to 2,284 s each on 4 vCPUs (AMD EPYC).", "r²SCAN relaxation of the glass in our DFT code, 6 runs (112 atoms): 133 to 741 s each on 16 vCPUs (AMD EPYC).", "levels of the glass in our DFT code, once with HSE06 and twice with dielectric-dependent PBE0, 6 runs (112 atoms): 326 to 710 s each on 16 vCPUs (AMD EPYC, Intel Xeon).", "melt and quench of the insulator on the channel with PET-MAD, 10 runs (246 atoms): 545 to 1,085 s each on 16 vCPUs (AMD EPYC, Intel Xeon).", "r²SCAN relaxation of the stack in our DFT code, 10 runs (246 atoms): 425 to 986 s each on 16 vCPUs (AMD EPYC, Intel Xeon)."]}